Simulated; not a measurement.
{"formula": "Ba5V3O12F", "space_group": "P6_3/m", "property": "doping limits", "method": {"name": "r²SCAN supercells of the charged native defects, at one k-point, corrected for their size, and set against HSE06's band edges", "program": "VASP 6.6.1, with our DFT code for the band edges and the permittivity, and pydefect 0.10.1 for the correction", "known_error": "Where two crystals' limits differed by 0.75 eV or more, the one with the lower value had reached the higher measured carrier density in 26 of 26 p-type pairs, mostly against three oxides, and 36 of 47 n-type ones, and in wide gaps the limits can be too hopeful by 0.7 eV or more."}, "notes": ["The limits are from vacancies of Ba, V, O and F; the vacancy of a whole VO₄ ion; interstitial Ba, V, O and F; the antisites F on O, F on Ba, F on V, O on Ba, O on V, Ba on F, Ba on O, V on F, V on O, V on Ba and O on F. Net charges are in brackets, with any spin. With its electrons paired, each is taken at its usual charges, or, if it has none, at growing charges of both signs, up to one that is too great for it, and beyond 4 only as far as its ions' full charges lead. Unpaired electrons are tried where one of those states has a level for them. A listed state needn't be the defect's stable one anywhere in the gap, and at a high charge may include carriers that the host traps beside it. No molecular ion was calculated as an interstitial. The supercell has 84 atoms, and its images lie 10.4 Å apart. There, at one mean-value k-point, away from Γ, VASP relaxed 181 defect structures with PBEsol, and then, with r²SCAN, each defect's best at each charge that it held. A relaxation stops, often at its first step in the second functional, once it is predicted to gain under 4 meV more in the first or 8 meV in the second, and that gain is counted. One that runs out of steps may have up to 50 meV left. The size correction (after Kumagai and Oba) uses a static permittivity of 10.0 to 10.6 by axis.", "A limit is the Fermi level at which the first of these native defects costs nothing, and says nothing of whether a dopant dissolves or is shallow. The growth may be as rich in F as the element is at 0 K, and isn't limited by the hot gas.", "Aligned by the mean electrostatic potential, HSE06's valence-band top lies 0.71 eV below r²SCAN's, and its conduction-band bottom 0.56 eV above r²SCAN's, whose gap is 4.41 eV with the supercell's settings. HSE06 can make a gap this wide too narrow, and both limits too hopeful. In our tests the limits were up to 0.7 eV too hopeful in main-group oxides and nitrides, and the gaps fell shortest in salts, while those of titanates and a tantalate were about right. The chemical potentials are bounded by the crystal's competing phases, calculated in our DFT code with r²SCAN at 0 K, and by O₂ at 1000 K and 1 bar, with free energies from CODATA and the NIST-JANAF tables. Any lower form of its own formula is ignored.", "The remaining notes are on the crystal's structure and ground state.", "In our tests on thirteen oxides of pentavalent V, the gap in r²SCAN was from 13% narrower than the measured one to 30% wider, and more often wider."], "values": {"host_band_gap_eV": 5.68, "p_type_limit_above_valence_band_eV": null, "n_type_limit_below_conduction_band_eV": null, "growth_for_these_limits": "the best for each doping", "are_only_lower_bounds": true}, "structure": {"cell": {"a": 10.448, "c": 7.871}, "sites": [["Ba", "4f", "1/3", "2/3", 0.0006], ["Ba", "6h", 0.0151, 0.2552, 0.25], ["V", "6h", 0.4015, 0.3677, 0.25], ["O", "6h", 0.1549, 0.6739, 0.25], ["O", "6h", 0.5339, 0.1249, 0.25], ["O", "12i", 0.0918, 0.3466, 0.5765], ["F", "2a", 0, 0, 0.25]], "relaxed_in": "r²SCAN", "starting_structure": "a calculated one from the Materials Cloud three-dimensional crystals database, as copied in the data set Massive Atomic Diversity"}, "ground_state": {"method": "r²SCAN", "program": "our DFT code", "energy_above_hull_meV_per_atom": 0, "magnetic_order": "none"}, "notes_on_the_results": {"notes": ["p-type limit: not settled, since a calculation gave no energy for interstitial F (+), interstitial V (5+) and V on Ba (3+) and the whole cell rearranged around one form of Ba on O (4+), which might pin first. The structures that did settle put it at 1.44 eV or more, counted from the valence-band top into the gap. With the Fermi level at that value, the F vacancy (+) and F on O (+) cost nothing. This is with chemical potentials, counted from the elements at 0 K, of −5.98 eV for Ba, −7.09 eV for V, −1.10 eV for O and −3.29 eV for F, in equilibrium with O₂ gas at 1000 K and 1 bar and solid BaF₂ from the Materials Project.", "In that growth, with the Fermi level at the valence-band top, the formation energies, in the order in which the donors would pin it, are −1.44 eV for the F vacancy (+), −1.44 eV for F on O (+), −3.57 eV for the VO₄ vacancy (3+), −2.04 eV for the O vacancy (2+), −2.74 eV for Ba on F (3+), −1.74 eV for interstitial Ba (2+), −2.95 eV for Ba on O (4+), −0.44 eV for Ba on O (3+, spin 1/2), −0.06 eV for the VO₄ vacancy (2+, spin 1/2), 0.86 eV for V on O (4+, spin 3/2), 0.77 eV for Ba on F (2+, spin 1/2), 1.31 eV for V on F (3+, spin 3/2), 3.16 eV for V on O (3+, spin 2), 2.48 eV for Ba on O (2+), 1.61 eV for the O vacancy (+, spin 1/2), 4.46 eV for V on F (2+, spin 2), 4.66 eV for O on Ba (2+), 2.57 eV for interstitial Ba (+, spin 1/2), 5.80 eV for V on O (2+, spin 1/2), 4.89 eV for Ba on F (+, spin 1), 5.12 eV for O on Ba (+, spin 1/2), 6.86 eV for O on V (+), 8.32 eV for V on F (+, spin 5/2) and 9.44 eV for V on O (+, spin 1). For V on O (5+) there is only a rough estimate from PBEsol, by which it would pin the Fermi level later. Around the F vacancy (+), its 3 nearest Ba (at first 2.59 Å away) move about 0.15 Å outwards.", "n-type limit: not settled, since a calculation gave no energy for the V vacancy (5−) and interstitial O (2−), which might pin first. The structures that did settle put it at 0.21 eV or more, counted from the conduction-band bottom into the gap. With the Fermi level at that value, interstitial F (−) costs nothing. This is with chemical potentials, counted from the elements at 0 K, of −0.99 eV for Ba, −0.04 eV for V, −4.73 eV for O and −5.83 eV for F, in equilibrium with solid Ba₃V₂O₈ from the Materials Project, solid Ba₂VO₄ from the Materials Project and solid Ba₈V₇O₂₂ from the Materials Project.", "In that growth, with the Fermi level at the conduction-band bottom, the formation energies, in the order in which the acceptors would pin it, are −0.21 eV for interstitial F (−), −0.06 eV for O on F (−), 1.09 eV for the Ba vacancy (2−), 3.07 eV for F on Ba (3−), 11.57 eV for F on V (4−), 6.01 eV for F on Ba (2−, spin 1/2), 3.22 eV for V on O (−, spin 1), 6.58 eV for O on Ba (2−), 6.97 eV for V on F (2−), 3.59 eV for Ba on F (−), 12.13 eV for O on V (3−), 12.95 eV for F on V (3−, spin 1/2), 5.49 eV for the Ba vacancy (−, spin 1/2), 13.59 eV for O on V (2−, spin 1/2), 13.96 eV for F on V (2−), 9.00 eV for F on Ba (−), 10.09 eV for O on Ba (−, spin 1/2), 15.68 eV for F on V (−, spin 1/2) and 16.11 eV for O on V (−). Interstitial F (−) has 4 Ba at 2.81 to 3.33 Å, 2 F at 2.93 to 3.05 Å and 4 O at 3.09 to 3.40 Å, and 2 F atoms have moved 0.9 to 1.1 Å away from it.", "F on Ba (+), O on Ba (4+), O on Ba (3+), O on V (3+) and O on V (2+) are left out, since each doesn't hold that charge here, and takes electrons from the valence band or from distant atoms. The F vacancy (−), O on Ba (4−), O on Ba (3−), O on V (7−), O on V (6−), Ba on F (3−), Ba on O (2−), V on F (4−), V on O (3−) and V on O (2−) are left out, since each doesn't hold that charge here, and gives electrons to the conduction band or to distant atoms. F on V (2+), F on V (4+), V on F (4+), V on F (6+), V on O (7+), F on V (6−), O on V (5−), Ba on F (2−), Ba on O (−), V on F (−) and V on F (3−) are left out, since each gave no energy, so a limit may in truth lie deeper in the gap. Whether a defect holds a charge was tested only in PBEsol or r²SCAN, so a state that is left out might be held with the Fermi level between r²SCAN's band edge and HSE06's. One of the runs for each of V on F (2+, spin 2), V on O (3+, spin 2), V on O (5+), F on Ba (3−), F on V (2−), F on V (4−), F on V (3−, spin 1/2), O on Ba (2−), O on Ba (4−), O on V (3−), O on V (7−), V on F (2−) and V on F (4−) gave no usable energy, so a cheaper form may have been missed. A hole or an electron in a wide orbital that is made of a band's own states is taken to move with that band's edge from r²SCAN to HSE06. The formation energies above include that change, which is 1.13 eV for Ba on F (−) and 1.13 eV for V on F (2−)."]}, "run_times": {"this_property": ["Our DFT code, r²SCAN single point (42 atoms, 3×3×3 k-mesh): 34 s on 4 vCPUs (Intel Xeon).", "Our DFT code, HSE06 single point with band energies (42 atoms, 12 k-points, bands at 2 k-points): 5.6 min on 16 vCPUs (Intel Xeon).", "Our DFT code, r²SCAN single point with band energies (42 atoms, 36 k-points, bands at 4 k-points): 8 s on 16 vCPUs (AMD EPYC).", "Our DFT code, r²SCAN DFPT Γ-point phonons, permittivity and Born charges with their ground state (42 atoms, 3×3×3 k-mesh, further k-points of its own for the field's response): 3.0 min on 16 vCPUs (AMD EPYC).", "pydefect, finite-size charge corrections, 194 runs: 2 to 5 s each on 4 vCPUs, summing to 8.0 min.", "Its runs, timed or not, include those on the perfect crystal, and any on an element, but not those behind its hull of competing phases."]}}